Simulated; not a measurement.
{"property": "adsorption energy", "adsorbate": "Mo(NtBu)2(NMe2)2", "adsorbate_name": "bis(tert-butylimido)bis(dimethylamido)molybdenum", "adsorbate_formula": "C12H30MoN4", "surface": "α-cristobalite SiO₂(101) with 4.9 single silanols per nm²", "series": ["Adsorption of compounds of Mo on α-cristobalite SiO₂(101) with 4.9 single silanols per nm², changing the ligands", "Adsorption of Mo(NtBu)2(NMe2)2 on hydroxylated crystalline oxides, changing the oxide", "Adsorption of Mo(NtBu)2(NMe2)2 on the metals, nitrides and oxides that meet in selective deposition, changing the surface"], "definition": "The energy of the slab with one adsorbate, less those of the relaxed clean slab and the free adsorbate, so that a negative one means binding. It has no zero-point, thermal or spin–orbit term.", "method": "Plane-wave PAW DFT, with a dipole correction and Gaussian smearing of 0.01 eV, extrapolated to none. r²SCAN+rVV10 relaxed the slabs at a cutoff of 570 eV with the Γ point. rev-vdW-DF2, RPBE-D3, HSE06-D3 and ωB97M-V are self-consistent single points on those structures, at 510 eV (570 for ωB97M-V). D3 is the dftd3 library's, with zero damping for RPBE and Becke–Johnson damping for HSE06. The free adsorbate is in a box, at Γ, relaxed from a conformer that the learned potential OrbMol chose. The DFT code's cutoffs are the middle of a smooth edge, and its single points have its search for lower electronic states. The slab's runs have no spin, and that with the adsorbate was tested for a magnetic state.", "slab": "The slab was cut from the bulk crystal, with two sheets of tetrahedra. Its lowest layers are held at the bulk's places, and their cut bonds are capped with H. Its top was annealed with the learned potential PET-MAD-S 1.6, and r²SCAN+rVV10 then chose among several forms. Its cell has 64 O, 32 Si and 16 H, and one adsorbate on one side, which is 0.61 per nm².", "search": "The learned potential PET-MAD with D3 and another learned potential proposed poses from 240 starts and 48 further moves. DFT took a few steps in 10 trials, and went on to relax 4. The search was for the whole molecule, and didn't look for its reactions, whose products may lie much lower. Starts were put in contact, so a barrier may lie between the gas and a structure here.", "known_errors": "Against 14 measured energies of small molecules on hydroxylated silica, r²SCAN+rVV10 failed our check. It missed them by 0.51 eV on average (95% of their mean), mostly binding too strongly, and changes between like cases by 0.30 eV (326%). The other methods' errors in the energies were 83% in rev-vdW-DF2, 78% in RPBE-D3, 101% in HSE06-D3 and 93% in ωB97M-V. All but one of those cases set a powder against the best site of a small patch of glass, which has deep hollows and strained Si. They leave out additions across a Si–O bond, by a rule made after the first results. On quartz, the one crystal, r²SCAN+rVV10's error was 5%. None of those adsorbates had Mo. In 76 adsorptions of molecules on silicon and, less often, its oxide and nitride, mostly weak ones, the mean differences from our values corrected to CCSD(T) were 8% (0.05 eV) for r²SCAN+rVV10, 10% for rev-vdW-DF2, 12% for ωB97M-V, 15% for RPBE-D3 and 17% for HSE06-D3. In 70 random cases, two searches that were at least as thorough as this one differed by over 0.05 eV in five (by up to 1.2 eV, or about 50%), and in a sixth only one of them found a minimum with the molecule whole. So a lower structure is missed in a few per cent or more. In 25 cases, 1.3 to 2 times the area moved the energy by 0.02 eV on average (1%), and 0.19 at most. In 27 cases on nine crystalline faces, a slab half as thick again moved it by 0.01 eV on average (1%) and 0.08 at most, but on rutile TiO₂(110) the thickness moved it by up to 0.3 eV (12%).", "adsorption_energy_eV": {"r²SCAN+rVV10": -1.23, "rev-vdW-DF2": -1.06, "RPBE-D3": -1.12, "HSE06-D3": -1.25, "ωB97M-V": -1.17}, "agreement": "The 5 functionals agree on the sign. They span 0.19 eV, or 15% of r²SCAN+rVV10's value.", "log10_of_the_desorption_rate_per_s": {"about": "Only an estimate, which takes the binding energy for the barrier. Its prefactor of 1e16 per second is assumed, and could be off by two or three powers of ten. Each 0.1 eV of error in the energy is about another, and r²SCAN+rVV10 mostly binds too strongly, so the true rate is probably higher, and may lie outside the range. A reaction may come first.", "150 °C": {"r²SCAN+rVV10": 1, "range_over_the_functionals": [1, 3]}, "300 °C": {"r²SCAN+rVV10": 5, "range_over_the_functionals": [5, 7]}}, "in_r²SCAN+rVV10": {"geometry": {"about": "A bond here is a distance within 0.4 Å of the sum of two covalent radii, or 0.3 Å with H.", "binding": "No atom of it is within bonding distance of the surface. It accepts 3 hydrogen bonds.", "hydrogen_bonds_ang": [{"surface O–H···N": 1.75}, {"surface O–H···N": 2.02}, {"surface O–H···N": 2.08}], "height_of_its_lowest_C_over_the_outermost_O_ang": 1.13, "its_most_changed_bonds_free_and_adsorbed_ang": {"Mo–N": [[1.969, 1.99], [1.756, 1.773], [1.756, 1.741], [1.969, 1.984]], "C–N": [[1.447, 1.466], [1.438, 1.456], [1.447, 1.463], [1.447, 1.46]]}, "largest_move_in_the_slab_but_for_H_ang": {"O": 0.38}, "shortest_distance_to_its_periodic_images_ang": 4.5}, "parts_of_the_energy_eV": {"straining_the_slab": 0.33, "straining_the_adsorbate": 0.19, "between_its_periodic_images_without_the_slab": -0.01, "joining_the_two_in_those_shapes": -1.74}, "rVV10's_term_within_the_whole_eV": -0.59, "bader_charges_e": {"net_on_the_adsorbate's_atoms": 0.13, "at_its_closest_bonds_before_and_after": {"adsorbate N (which had bonds to 1 C and 1 Mo)": [-1.16, -1.15], "surface H (which had bonds to 1 O)": [0.62, 0.62], "adsorbate N (which had bonds to 2 C and 1 Mo)": [-1.19, -1.18]}}, "dipole_of_the_free_adsorbate_debye": 0.07, "shift_of_the_vacuum_level_on_adsorption_eV": -1.09, "other_relaxed_structures": [{"binding": "No atom of it is within bonding distance of the surface. It accepts 2 hydrogen bonds.", "energy_from_the_same_zero_eV": -1.17}], "structure": {"about": "In Å, from the slab's nearest atom, with z along the outward normal.", "cell_ang": [[12.857, 0.0, 0.0], [-2.052, 12.692, 0.0], [0.0, 0.0, 32.0]], "adsorbate": ["Mo -1.30 1.29 2.03", "C 1.63 -1.34 2.02", "C 1.62 0.19 1.99", "C 2.62 0.70 0.94", "C 1.97 0.75 3.37", "N 0.29 0.63 1.60", "H 1.36 -1.75 1.04", "H 0.92 -1.71 2.76", "H 2.63 -1.70 2.28", "H 2.58 1.79 0.86", "H 3.64 0.41 1.23", "H 2.41 0.27 -0.04", "H 1.26 0.40 4.11", "H 1.95 1.85 3.35", "H 2.97 0.43 3.66", "C -0.50 2.58 5.71", "C -1.61 1.66 5.17", "C -1.49 0.27 5.79", "C -2.98 2.26 5.48", "N -1.47 1.54 3.74", "H 0.48 2.16 5.50", "H -0.57 3.56 5.24", "H -0.61 2.70 6.79", "H -2.28 -0.39 5.40", "H -0.53 -0.18 5.56", "H -1.60 0.33 6.88", "H -3.07 3.26 5.03", "H -3.12 2.35 6.56", "H -3.77 1.63 5.07", "C -2.31 4.08 1.87", "N -1.55 3.06 1.15", "C -0.47 3.67 0.38", "H -2.70 4.82 1.16", "H -3.15 3.64 2.41", "H -1.67 4.61 2.59", "H -0.87 4.45 -0.28", "H 0.04 2.93 -0.24", "H 0.27 4.15 1.04", "C -4.01 0.32 1.88", "N -2.66 -0.04 1.46", "C -2.44 -1.48 1.53", "H -4.15 1.40 1.85", "H -4.22 -0.03 2.90", "H -4.75 -0.12 1.19", "H -1.45 -1.73 1.15", "H -3.19 -2.01 0.93", "H -2.52 -1.85 2.57"], "nearest_atoms_of_the_slab": ["H 0.00 0.00 0.00", "H -3.08 2.87 -0.16", "H -3.14 -0.21 -0.56", "O -2.45 4.77 -2.12", "O -3.89 -0.49 -1.10", "H -0.03 -2.64 -1.01", "O 1.29 1.53 -2.12", "O -0.11 -0.42 -0.89", "O 0.07 4.88 -2.85", "O -3.88 3.07 -0.68", "H 2.78 -3.70 -0.50", "Si -1.39 5.54 -3.08", "O 1.74 5.85 -1.05", "O -1.29 1.35 -2.52", "O 0.14 -3.59 -1.12", "Si 0.05 0.49 -2.23", "O 3.59 -3.21 -0.66", "O 2.42 -1.78 -2.56", "O 3.81 1.68 -2.83", "Si -3.68 3.72 -2.16", "Si 1.61 5.25 -2.55", "H 2.62 6.09 -0.74", "O 2.45 3.87 -2.69", "O -1.27 7.09 -2.65", "O -2.95 -2.48 -2.64", "H -6.40 2.61 -0.74", "Si 2.34 2.31 -3.07", "Si -3.83 -1.12 -2.58"]}}, "orbital_levels_from_the_vacuum_eV": {"about": "A thin slab's edges differ from a thick crystal's, and may be those of either face. An empty level within 1.2 eV of the vacuum is left out.", "r²SCAN+rVV10": {"clean_slab_over_the_whole_zone": {"highest_filled": -8.31, "lowest_empty": -1.59}, "free_adsorbate": {"highest_filled": -4.57}, "with_the_adsorbate_on_the_mesh": {"highest_filled": -5.16, "lowest_empty": -1.85, "shares_of_those_on_the_adsorbate": [0.93, 0.96]}}, "HSE06": {"clean_slab_over_the_whole_zone": {"highest_filled": -9.17, "lowest_empty": -1.4}, "free_adsorbate": {"highest_filled": -5.13}, "with_the_adsorbate_on_the_mesh": {"highest_filled": -5.73, "lowest_empty": -1.56, "shares_of_those_on_the_adsorbate": [0.93, 0.96]}}}, "runs_below": "They are those on the slab with its adsorbate, and any that ran out of memory. The references' had like inputs, and are left out with their warnings. The first steps were stopped after six on purpose, which the DFT code can call a failure.", "run_times": ["relaxations with a learned potential, and not DFT (159 atoms): 72 s on one shared H100.", "search for poses with the learned potential PET-MAD-S 1.6.0 and D3 (159 atoms): 2,198 s on 16 vCPUs (AMD EPYC).", "r²SCAN+rVV10 first steps from several poses in the DFT code, 3 runs (159 atoms): 162 to 441 s each on 8 vCPUs (AMD EPYC).", "r²SCAN+rVV10 relaxation, 4 runs (159 atoms): 146 to 313 s each on 8 vCPUs (AMD EPYC).", "run in the DFT code that needed more memory, 2 runs: 116 to 161 s each on 8 vCPUs (AMD EPYC).", "r²SCAN+rVV10 single point, 2 runs (159 atoms): 151 to 190 s each on 16 vCPUs (AMD EPYC).", "rev-vdW-DF2 and RPBE single points (159 atoms): 61 s on 8 vCPUs (AMD EPYC).", "HSE06 single point (159 atoms): 15 s on one H200.", "ωB97M-V single point (159 atoms): 25 s on one H200."]}